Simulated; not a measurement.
{"material": "amorphous Mo₆₁Ti₂₆Al₁₃", "nominal_atomic_percent": {"Al": 13.0, "Mo": 61.0, "Ti": 26.0}, "how_its_cells_were_made": "The learned potential PET-MAD-S 1.6 cooled 6 melts of about 100 atoms (starting temperature 2200 to 2500 K) at 25 to 230 K/ps, with its pressure corrected to DFT's, to 45% of their starting temperature, and then to 300 K in a few ps. VASP, in r²SCAN at one k-point, without spin, then relaxed each glass's atoms and volume at 0 K. So fast a quench leaves more disorder than a real glass has, and the composition may really crystallise or unmix.", "cells": 6, "density": {"method": "The volume that VASP's r²SCAN gave after the learned potential's quench.", "known_error": "Against 31 measured amorphous metals it was 3% high on average, and its root-mean-square error in a change was 9%.", "g_per_cm3": 7.67}, "resistivity": {"method": "Calculated by the Kubo–Greenwood formula, in r²SCAN without spin, by our plane-wave PAW DFT code, at 500 eV on a shifted 3×3×3 mesh. The formula's delta function is broadened to a half-width of 0.1 eV at 1/e of its height. The cells' conductivities are averaged over the axes and then over the cells. The structure is VASP's relaxed one, with no thermal motion, so the temperature enters only by the Fermi function. Spin–orbit coupling, localisation beyond the cell, and a real sample's impurities, voids and surfaces are left out.", "known_error": "It narrowly missed our bar on 93 measured amorphous metals with under 40% of Mn, Fe and Co. It was about 10% low on average, and the root-mean-square error of the logarithm was 26% (32% among films), against 53% for one constant. By a split made afterwards, the 71 that are based on transition metals give 21% against 28%, with 83% of clearly different pairs in the right order, where our bar is 85%. All ten that measure over 300 µΩ cm came out at 0.4 to 0.7 of that. Only one of the 93 held nitrogen, and none was a boride or phosphide of an early transition metal.", "numerical_tests": "In tests on other cells, a 4×4×4 mesh moved seven resistivities by −2 to +7%. In PBEsol, 200 atoms moved three glasses' by about 1%, and raised a better conductor's by 19%. Our own sum on VASP's matrix elements agreed within 3% in three cells, in r²SCAN and PBEsol.", "cautions": ["Some of these results are doubtful; see the notes after them."], "at_300_k_microohm_cm": 135.0, "its_standard_error_over_the_cells": 2.0, "by_cell_microohm_cm": {"1": 134.0, "2": 137.0, "3": 141.0, "4": 136.0, "5": 127.0, "6": 136.0}, "at_other_broadenings_microohm_cm": {"0.05 eV": 137.0, "0.2 eV": 133.0, "0.4 eV": 129.0}, "notes_on_the_results": {"cautions": ["In cells 1, 4 and 5, Bragg reflections are stronger than in most of our glasses, and such partial order can lower the resistivity.", "In cell 3, the program found no broadening at which the conductivity is level at 300 K.", "Among the checked alloys that were calculated at 100 to 200 µΩ cm, one constant did as well as this method (22%), so a small difference from another such alloy may not be real."]}}, "thermal_conductivity": {"method": "The electrons' part is from the same Kubo–Greenwood sums, in r²SCAN without spin, by our plane-wave PAW DFT code. The vibrations' part is by the harmonic theory of Allen and Feldman, in r²SCAN without spin, by our plane-wave PAW DFT code. That relaxed the atoms of cells 1 and 2 again, and found the force constants by perturbation theory, at 500 eV and Γ with the levels smeared by 0.2 eV. They were interpolated to 4×4×4 wavevectors, and the theory's delta function was given a standard deviation of 0.6 to 0.62 meV. The structure is frozen at every temperature. Anharmonicity and the long free paths of sound waves are left out.", "known_error": "It failed our check on 17 totals from laboratories, with a root-mean-square error of the logarithm of 44%, against 42% for a guess from one resistivity for all. Without one paper's three Fe–Sn films, whose values are indirect, those are 27 and 39%. By a split made afterwards, the seven non-magnetic ones, all bulk glasses of Zr or Pd, give 9 and 15%, but are too few to judge by. The electrons' part has the resistivity's error. In five non-magnetic glasses the vibrations' part was 0.4 to 0.8 of what the measured total leaves after the Wiedemann–Franz law. Only room temperature was compared.", "total_at_300_k_w_per_m_k": 6.08, "electrons_part_at_300_k_w_per_m_k": 5.38, "their_lorenz_number_v2_per_k2": 2.42e-08, "vibrations_part_at_300_k_w_per_m_k": 0.69, "total_by_temperature_w_per_m_k": {"100 K": 2.34, "150 K": 3.34, "200 K": 4.27, "250 K": 5.18, "300 K": 6.08, "400 K": 7.87, "500 K": 9.69, "600 K": 11.6}}, "thermopower": {"method": "The same Kubo–Greenwood sums, in r²SCAN without spin, by our plane-wave PAW DFT code.", "known_error": "It isn't converged in the mesh or the broadening, and halving or doubling that flipped its sign in about a third of 270 alloys. In three papers' nine glasses, eight of them based on Ca or Ga, its sign was right, and its root-mean-square error was 4 µV/K, against 6 for guessing zero. It didn't follow their changes with composition.", "at_300_k_microvolt_per_k": 2.6, "its_standard_error_over_the_cells": 0.9, "at_other_broadenings_microvolt_per_k": {"0.05 eV": 3.9, "0.2 eV": 1.5}}, "density_of_states": {"method": "Our sums over the same levels, in r²SCAN without spin, by our plane-wave PAW DFT code, each broadened by exp(−x²/s²) with s = 0.15 eV, and counting both spins.", "known_error": "It wasn't checked against measurements. A measured Sommerfeld coefficient is larger than the bare one, by the electrons' coupling to vibrations and spins.", "at_the_fermi_level_per_ev_and_atom": 0.83, "bare_sommerfeld_coefficient_mj_per_k2_and_mole_of_atoms": 2.0, "by_depth_below_the_fermi_level_per_ev_and_atom": {"0.5 eV": 0.96, "1 eV": 1.05, "1.5 eV": 1.15, "2 eV": 1.2, "2.5 eV": 1.15, "3 eV": 0.99, "3.5 eV": 0.96, "4 eV": 0.92, "4.5 eV": 0.55, "5 eV": 0.22, "5.5 eV": 0.1, "6 eV": 0.11, "6.5 eV": 0.14, "7 eV": 0.12, "7.5 eV": 0.09, "8 eV": 0.05}}, "thermodynamics": {"method": "Our harmonic sums over the modes of cells 1 and 2, in r²SCAN without spin, by our plane-wave PAW DFT code, at constant volume and with no part for electrons or spins.", "known_error": "They weren't checked against measurements. They leave out anharmonicity, expansion, the glass transition and the configurational entropy.", "heat_capacity_j_per_g_k": {"100 K": 0.192, "150 K": 0.252, "200 K": 0.283, "250 K": 0.3, "300 K": 0.31, "400 K": 0.32, "500 K": 0.326, "600 K": 0.328}, "vibrational_entropy_at_300_k_j_per_k_and_mole_of_atoms": 31.0, "zero_point_energy_mev_per_atom": 35.3}, "notes_on_the_results": {"remarks": ["2 of the 6 melts showed Bragg peaks at first, and ended amorphous only when cooled again, faster."]}, "run_times": ["r²SCAN ground state and Kubo–Greenwood sums in our DFT code, 6 runs (96 to 102 atoms): 204 to 275 s each on 16 vCPUs (AMD EPYC).", "r²SCAN relaxation, perturbation theory and Allen–Feldman sums in our DFT code, 2 runs (96 to 101 atoms): 489 to 704 s each on 16 vCPUs (AMD EPYC)."]}